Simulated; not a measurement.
{"title": "HF breaking the Si–O back bond of (*O)₂SiF₂, on α-quartz SiO₂(0001) with 9.7 geminal silanols per nm²", "sort": "cleavage of a back bond", "process": "chemical etching, by neutral molecules or atoms in a vacuum, with no ions, light or solvent", "equation": "(*O)₂SiF₂ + HF(g) → (*O)SiF₃ + *OH", "notation": "A star marks an atom that is bound to the rest of the solid, a dot a dangling bond, and (g) one molecule or atom in the gas.", "surface": "α-quartz SiO₂(0001) with 9.7 geminal silanols per nm². On the reacting Si atom, F and F took the place of OH and OH.", "molecules": ["HF, hydrogen fluoride"], "series": [{"series": "A molecule breaks one of a surface atom's bonds (the proton's relay: none; the surface: α-quartz SiO₂(0001) with 9.7 geminal silanols per nm²; the site: 1; the bond: to *O (a back bond); the atom's end groups: F₂; the atom's bonds to the solid: 2)", "what_changes": "the etchant", "here": "HF"}, {"series": "A molecule breaks one of a surface atom's bonds (the etchant: HF; the surface: α-quartz SiO₂(0001) with 9.7 geminal silanols per nm²; the site: 1; the bond: to *O (a back bond); the atom's end groups: F₂; the atom's bonds to the solid: 2)", "what_changes": "the proton's relay", "here": "none"}, {"series": "A molecule breaks one of a surface atom's bonds (the etchant: HF; the proton's relay: none; the surface: α-quartz SiO₂(0001) with 9.7 geminal silanols per nm²; the site: 1; the bond: to *O (a back bond); the atom's bonds to the solid: 2)", "what_changes": "the atom's end groups", "here": "F₂"}, {"series": "A molecule breaks one of a surface atom's bonds (the etchant: HF; the proton's relay: none; the atom's end groups: F₂; the atom's bonds to the solid: 2; the kind of bond: one to the solid)", "what_changes": "the surface and its site", "here": "α-quartz SiO₂(0001) with 9.7 geminal silanols per nm²; site 1; (*O)₂SiF₂; bond to *O (a back bond)"}, {"series": "A molecule breaks one of a surface atom's bonds (the etchant: HF; the proton's relay: none; the surface: α-quartz SiO₂(0001) with 9.7 geminal silanols per nm²; the site: 1; the atom's end groups at first: F₂; the kind of bond: one to the solid; the earlier steps' gas: HF)", "what_changes": "the number of earlier steps on that atom", "here": "0, (*O)₂SiF₂, bond to *O (a back bond)"}, {"series": "A molecule breaks one of a surface atom's bonds (the etchant: HX; the proton's relay: none; the surface: α-quartz SiO₂(0001) with 9.7 geminal silanols per nm²; the site: 1; the bond: to *O (a back bond); the atom's end groups: X₂; the atom's bonds to the solid: 2)", "what_changes": "the halogen X", "here": "F"}], "method": {"slab": "The slab was cut from the bulk crystal, with five planes of Si. Its lowest layers are held at the bulk's places, and their cut bonds are capped with OH. Its top was annealed with the learned potential PET-MAD-S 1.6, and r²SCAN+rVV10 then chose among several forms. For this record DFT relaxed all but the 56 held atoms of the slab's 145 (Si₃₅H₂₆O₈₂F₂), in a periodic cell of 12.88 by 12.88 Å at 120° (1.44 nm²) that is 25 Å high.", "dft": "Plane-wave PAW DFT, with a cutoff of 570 eV (around which the plane waves fade out), the Γ point alone, Gaussian smearing of 0.01 eV and a dipole correction. Each gas is one molecule in a box, at the same cutoff. Structures were converged on r²SCAN+rVV10's own forces, to 0.03 eV/Å unless a doubt says otherwise, by our optimiser, in which a learned potential only chooses the next point. Each energy is then a single point with a search for lower electronic states, magnetic ones included. The values in HSE06-D3(BJ), rev-vdW-DF2, RPBE and ωB97M-V are such single points on r²SCAN+rVV10's structures, and not those methods' own minima or saddles. RPBE has no dispersion term, so can put a state that dispersion binds, as it does a large adsorbed molecule, far too high.", "search": "Paths were searched with the potential PET-MAD (PET-MAD-S 1.6, learned from r²SCAN without spin), with D3(BJ) added. From 2 choices of reacting atoms it relaxed 168 poses with the bonds half made, tried to climb from 18 of them to saddles, and drove the bonds from 16 other starts, and found 30 paths, repeats included. 5 of the lowest paths were then tried in DFT. The record gives one that runs downhill from the gas if there is one, and otherwise the lowest, preferring those without side reactions. Each saddle has a negative curvature in DFT, and was followed down on both sides. A lower path, or another reaction altogether, may exist. Any barrier between the gas and the path's start wasn't searched for in DFT. Beside those counts, a second search from 40 new starts, with another learned potential, offered DFT two further paths. The lowest product was also sought by a second search, from new starts.", "clusters": "A value “on a cluster” is the slab's in ωB97M-V, plus the named method's less ωB97M-V's on H5F3O2Si2, which is cut from each structure around the reacting atoms, with H on its 4 cut bonds. A gas is its own cluster. Those runs are the DFT code's, all-electron and scalar-relativistic, with the functionals in x2c-TZVPPall with added diffuse functions, and with no counterpoise correction. CCSD(T) is on restricted Hartree–Fock orbitals, with a frozen core and frozen natural orbitals, in x2c-TZVPPall, and MP2 adds the step to x2c-QZVPPall with diffuse functions, without extrapolating. Whatever the cluster leaves out, such as most of a molecule's binding by dispersion, stays the hybrid's. As a test of the cut, the change from r²SCAN+rVV10 to ωB97M-V in the barrier differs by 0.01 eV between cluster and slab, or 1% of that value. The lowest product has a cluster of its own, around its reacting atoms and any other changed bonds, which is cut from the surface before the step too. No test of that cut is given.", "zero_point_terms": "They are harmonic, from the vibrations of 8 atoms at and around the reacting bonds, with all the others held.", "warnings": "The optimiser's points go through the program's interface for dynamics, which can warn of a trajectory's energy whenever the search jumps to an unrelated structure. A real change of electronic state at a given structure shows against its single point, and is then listed as a doubt."}, "known_errors": ["Where 17 saddles from the same search were set against experiments, mostly for small molecules on silicon and metals, r²SCAN+rVV10's energy from the gas was off by 0.38 eV on average (70% of their mean size), and too low in 16. Against seven measured activation energies of eliminations from silanes, halodisilanes and germanes in the gas, r²SCAN+rVV10 with zero-point terms was off by 0.18 eV on average (8%), and missed our mark on the changes between like reactions (0.28 eV off, or about 100% of their mean size). On those molecules ωB97M-V (7%) and CCSD(T) (5%) met our marks. The highest step of one atom's removal didn't predict the measured activation energies of eight whole etches of Si and SiO₂, and missed our mark. Three of those, all by halogens or their atoms, had a stage for which no path to a stable product was found, and the other five were off by 0.8 eV on average (about 80%).", "In a random 44 steps with a whole barrier, a harder search from another seed moved that by a mean 0.04 eV (3%), and lowered no highest saddle by over 0.05 eV, but in two it found only a barrier 0.3 or 0.5 eV (5 or 48%) higher. Of eight with a partial or stray path, it lowered one by 1.05 eV (75% of those barriers' mean). Of 11 with no barrier, it gave a saddle in one. ", "Energies are electronic ones, extrapolated to no smearing, with no zero-point, thermal or entropy terms and no spin–orbit coupling. They hold for this slab and coverage, and the slab's size wasn't varied for this case."], "doubts": ["Some of these results are doubtful; see the notes after them."], "reacting_bonds": {"mechanism_searched": "The reacting Si atom gains F, and the O atom from which it parts gains H.", "site_and_mechanism": "directly", "bonds_to_form": ["Si85–F146", "O78–H147"], "bonds_to_break": ["F146–H147", "Si85–O78"]}, "outcome": "Two saddles were found on the path.", "values": [{"quantity": "barrier", "definition": "The energy of saddle 1 less that of the adsorbed complex. It's the path's largest rise from a minimum to a later saddle. The path itself starts 0.43 eV above the latter, and no barrier between those two was calculated.", "eV": {"r²SCAN+rVV10": 1.48, "CCSD(T) on a cluster": 1.69, "HSE06-D3(BJ)": 1.58, "rev-vdW-DF2": 1.45, "RPBE": 1.62, "ωB97M-V": 1.58}, "agreement": "The slab's 4 methods with dispersion span 0.13 eV, or 9% of r²SCAN+rVV10's value.", "zero_point_term_to_add_eV": {"r²SCAN+rVV10": -0.06}}, {"quantity": "saddle's energy from the gas", "definition": "The energy of saddle 1 less that of the reactants apart. It's negative where the saddle lies below the gas's level.", "eV": {"r²SCAN+rVV10": 0.78, "CCSD(T) on a cluster": 1.06, "HSE06-D3(BJ)": 0.95, "rev-vdW-DF2": 0.84, "RPBE": 1.26, "ωB97M-V": 0.94}, "agreement": "The slab's 4 methods with dispersion agree on the sign, and span 0.17 eV, or 22% of r²SCAN+rVV10's value. RPBE, without dispersion, has the same sign as r²SCAN+rVV10.", "zero_point_term_to_add_eV": {"r²SCAN+rVV10": 0.02}}, {"quantity": "reverse barrier", "definition": "The energy of saddle 1 less that of the path's end. It's the largest such rise on the way back from the path's end.", "eV": {"r²SCAN+rVV10": 0.97, "CCSD(T) on a cluster": 1.13, "HSE06-D3(BJ)": 0.98, "rev-vdW-DF2": 0.88, "RPBE": 0.98, "ωB97M-V": 1.04}, "agreement": "The slab's 4 methods with dispersion span 0.16 eV, or 16% of r²SCAN+rVV10's value.", "zero_point_term_to_add_eV": {"r²SCAN+rVV10": -0.07}}, {"quantity": "adsorption energy", "definition": "The energy of the adsorbed complex less that of the reactants apart. It's negative where the gas binds, before it reacts. Only places near the reacting sites were searched.", "eV": {"r²SCAN+rVV10": -0.7, "CCSD(T) on a cluster": -0.63, "HSE06-D3(BJ)": -0.62, "rev-vdW-DF2": -0.62, "RPBE": -0.36, "ωB97M-V": -0.64}, "agreement": "The slab's 4 methods with dispersion agree on the sign, and span 0.08 eV, or 11% of r²SCAN+rVV10's value. RPBE, without dispersion, has the same sign as r²SCAN+rVV10.", "zero_point_term_to_add_eV": {"r²SCAN+rVV10": 0.08}}, {"quantity": "reaction energy", "definition": "The energy of the path's end less that of the reactants apart. It's negative where the step releases energy. The product is the minimum in which this path ends, and may not be the lowest.", "eV": {"r²SCAN+rVV10": -0.19, "CCSD(T) on a cluster": -0.08, "HSE06-D3(BJ)": -0.02, "rev-vdW-DF2": -0.04, "RPBE": 0.28, "ωB97M-V": -0.11}, "agreement": "The slab's 4 methods with dispersion agree on the sign, and span 0.17 eV, or 89% of r²SCAN+rVV10's value. RPBE, without dispersion, has the opposite sign to r²SCAN+rVV10.", "zero_point_term_to_add_eV": {"r²SCAN+rVV10": 0.1}}, {"quantity": "reaction energy to the lowest product found", "definition": "The same equation's energy, to the lowest product of a separate search over sites and conformers, which a learned potential proposed and DFT relaxed. No path to that product was calculated. This case's series take this value. Its route or site: directly. In it O77 is bonded to H147 and Si70; Si85 is bonded to F145, F146, O78 and F144; F146 is bonded to Si85; H147 is bonded to O77.", "eV": {"r²SCAN+rVV10": -0.45, "CCSD(T) on a cluster": -0.3, "HSE06-D3(BJ)": -0.27, "rev-vdW-DF2": -0.29, "RPBE": 0.11, "ωB97M-V": -0.37}, "agreement": "The slab's 4 methods with dispersion agree on the sign, and span 0.18 eV, or 40% of r²SCAN+rVV10's value. RPBE, without dispersion, has the opposite sign to r²SCAN+rVV10."}], "rate_constants": {"about": "log₁₀ of rates in s⁻¹ over one saddle at one site, by harmonic transition-state theory. Each takes its method's energies, and r²SCAN+rVV10's quantum vibrations of the atoms that the zero-point terms cover, with those under 50 cm⁻¹ raised to that. The spread is that of the methods with dispersion. It isn't the whole error, since tunnelling, other paths, anharmonic motion and the other atoms' entropy are left out. None is given where a barrier is too low for the theory, or from a molecule that the method binds by under 3kT. They haven't been checked against measurements, and aren't rates of growth or etching.", "tables": [{"of": "From the gas over saddle 1. It's for a free site and an ideal gas at 1 Torr, and holds while adsorbed molecules mostly desorb again. None is given where they would mostly fill the site.", "rates": [{"celsius": 25, "log10_per_second": {"r²SCAN+rVV10": null, "CCSD(T) on a cluster": -15.4, "HSE06-D3(BJ)": -13.7, "rev-vdW-DF2": -11.7, "RPBE": -18.9, "ωB97M-V": null}}, {"celsius": 250, "log10_per_second": {"r²SCAN+rVV10": -5.2, "CCSD(T) on a cluster": -7.8, "HSE06-D3(BJ)": -6.9, "rev-vdW-DF2": -5.7, "RPBE": -9.8, "ωB97M-V": -6.7}, "spread_in_decades": 2.6}, {"celsius": 600, "log10_per_second": {"r²SCAN+rVV10": -2.2, "CCSD(T) on a cluster": -3.7, "HSE06-D3(BJ)": -3.2, "rev-vdW-DF2": -2.5, "RPBE": -4.9, "ωB97M-V": -3.1}, "spread_in_decades": 1.5}]}, {"of": "From the adsorbed complex over saddle 1. The molecule can desorb instead, so this doesn't rank gases by how readily they react.", "rates": [{"celsius": 25, "log10_per_second": {"r²SCAN+rVV10": -11.8, "CCSD(T) on a cluster": -15.4, "HSE06-D3(BJ)": -13.5, "rev-vdW-DF2": -11.4, "RPBE": -14.2, "ωB97M-V": -13.5}, "spread_in_decades": 4.0}, {"celsius": 250, "log10_per_second": {"r²SCAN+rVV10": -1.6, "CCSD(T) on a cluster": -3.6, "HSE06-D3(BJ)": -2.5, "rev-vdW-DF2": -1.3, "RPBE": -2.9, "ωB97M-V": -2.5}, "spread_in_decades": 2.3}, {"celsius": 600, "log10_per_second": {"r²SCAN+rVV10": 3.9, "CCSD(T) on a cluster": 2.7, "HSE06-D3(BJ)": 3.3, "rev-vdW-DF2": 4.0, "RPBE": 3.1, "ωB97M-V": 3.3}, "spread_in_decades": 1.3}]}, {"of": "Backwards from the path's end over saddle 1.", "rates": [{"celsius": 25, "log10_per_second": {"r²SCAN+rVV10": -2.7, "CCSD(T) on a cluster": -5.6, "HSE06-D3(BJ)": -2.9, "rev-vdW-DF2": -1.2, "RPBE": -3.0, "ωB97M-V": -4.0}, "spread_in_decades": 4.4}, {"celsius": 250, "log10_per_second": {"r²SCAN+rVV10": 3.7, "CCSD(T) on a cluster": 2.1, "HSE06-D3(BJ)": 3.6, "rev-vdW-DF2": 4.6, "RPBE": 3.6, "ωB97M-V": 3.0}, "spread_in_decades": 2.5}, {"celsius": 600, "log10_per_second": {"r²SCAN+rVV10": 7.1, "CCSD(T) on a cluster": 6.2, "HSE06-D3(BJ)": 7.1, "rev-vdW-DF2": 7.6, "RPBE": 7.0, "ωB97M-V": 6.7}, "spread_in_decades": 1.4}]}]}, "states": {"about": "All of these are r²SCAN+rVV10's, unless a key names another method. An atom's number is its place in the cell, and a bonded neighbour is any atom within about 1.3 times the sum of the covalent radii, which at a saddle can be a mere contact. Energies count from the surface before the step, with any arriving gas far away. An imaginary wavenumber is from DFT's curvature along a direction that the optimiser's model gave, so its size is a lower limit. Stiff vibrations are the harmonic ones above 1300 cm⁻¹, of the atoms around the reacting bonds alone. A slab's gap and edges are those of the whole thin slab at its k-points, surface states and underside included, so they aren't the material's own. Where a molecule has no bound empty level, its LUMO is a state of its box. The dipole is the whole cell's, and is positive where its positive end is on top.", "in_order": [{"state": "the surface before the step", "is": "a minimum", "lengths_Å": {"Si85–O78": 1.6}, "bonded_neighbours_Å": {"O78": "Si85 1.60, Si66 1.63", "Si85": "F145 1.58, F144 1.58, O77 1.59, O78 1.60"}, "bader_charges_e": {"O78": -1.68, "Si85": 3.38}, "gap_eV": {"r²SCAN+rVV10": 6.24, "HSE06-D3(BJ)": 7.43}, "band_edges_from_the_vacuum_eV": {"r²SCAN+rVV10": {"highest_filled": -8.18, "lowest_empty": -1.93}, "HSE06-D3(BJ)": {"highest_filled": -9.1, "lowest_empty": -1.68}}, "dipole_e_Å": -0.08, "angles_deg": {"Si85–O78–Si66": 138}}, {"state": "the arriving gas", "is": "a molecule of HF", "lengths_Å": {"F146–H147": 0.92}, "stiff_vibrations_per_cm": [4095], "bonded_neighbours_Å": {"F146": "H147 0.92", "H147": "F146 0.92"}, "bader_charges_e": {"F146": -0.72, "H147": 0.72}, "homo_lumo_gap_eV": {"r²SCAN+rVV10": 9.73, "HSE06-D3(BJ)": 10.74}}, {"state": "the adsorbed complex", "is": "a minimum off the path, the lowest that was found with the gas whole, which may lie at another site", "energy_eV": -0.7, "lengths_Å": {"F146–H147": 0.95, "H147–O125": 1.68, "F146–H127": 1.87}, "stiff_vibrations_per_cm": [3397], "bonded_neighbours_Å": {"O125": "H131 0.97, Si91 1.64", "H127": "O121 0.97", "F146": "H147 0.95", "H147": "F146 0.95"}, "bader_charges_e": {"O125": -1.45, "H127": 0.65, "F146": -0.78, "H147": 0.75, "sum over the atoms from the gas": -0.03}, "gap_eV": {"r²SCAN+rVV10": 6.3, "HSE06-D3(BJ)": 7.48}, "dipole_e_Å": -0.14}, {"state": "the path's start", "is": "a minimum", "energy_eV": -0.27, "lengths_Å": {"Si85–F146": 3.29, "O78–H147": 1.66, "F146–H147": 0.95, "Si85–O78": 1.62}}, {"state": "saddle 1", "is": "a saddle", "energy_eV": 0.78, "lengths_Å": {"Si85–F146": 1.96, "O78–H147": 1.1, "F146–H147": 1.28, "Si85–O78": 1.73}, "angles_deg": {"H147–F146–Si85": 72, "O78–Si85–F146": 71, "F146–H147–O78": 130, "Si85–O78–H147": 86}, "imaginary_wavenumber_per_cm": 486, "stiff_vibrations_per_cm": [2176], "bonded_neighbours_Å": {"O78": "H147 1.10, Si66 1.68, Si85 1.73", "Si85": "F145 1.58, F144 1.58, F146 1.96, O77 1.64, O78 1.73", "F146": "Si85 1.96", "H147": "O78 1.10"}, "bader_charges_e": {"O78": -1.59, "Si85": 3.38, "F146": -0.8, "H147": 0.68, "sum over the atoms from the gas": -0.12}, "gap_eV": {"r²SCAN+rVV10": 6.17, "HSE06-D3(BJ)": 7.36}, "dipole_e_Å": -0.23}, {"state": "intermediate 1", "is": "a minimum", "energy_eV": 0.49, "lengths_Å": {"Si85–F146": 1.67, "O78–H147": 0.99, "F146–H147": 2.06, "Si85–O78": 1.82}}, {"state": "saddle 2", "is": "a saddle", "energy_eV": 0.54, "lengths_Å": {"Si85–F146": 1.66, "O78–H147": 0.98, "F146–H147": 1.98, "Si85–O78": 1.91}, "angles_deg": {"H147–F146–Si85": 80, "O78–Si85–F146": 78, "F146–H147–O78": 93, "Si85–O78–H147": 105}, "imaginary_wavenumber_per_cm": 76, "stiff_vibrations_per_cm": [1307, 3430], "bonded_neighbours_Å": {"O78": "H147 0.98, Si66 1.70, Si85 1.91", "Si85": "F144 1.60, F145 1.60, F146 1.66, O77 1.67, O78 1.91", "F146": "Si85 1.66", "H147": "O78 0.98"}, "bader_charges_e": {"O78": -1.5, "Si85": 3.38, "F146": -0.86, "H147": 0.65, "sum over the atoms from the gas": -0.21}, "gap_eV": {"r²SCAN+rVV10": 6.12, "HSE06-D3(BJ)": 7.32}, "dipole_e_Å": -0.21}, {"state": "the path's end", "is": "a minimum", "energy_eV": -0.19, "lengths_Å": {"Si85–F146": 1.58, "O78–H147": 0.97, "F146–H147": 2.27, "Si85–O78": 2.78}, "stiff_vibrations_per_cm": [3752], "bonded_neighbours_Å": {"O78": "H147 0.97, Si66 1.62", "Si85": "F145 1.57, F144 1.58, F146 1.58, O77 1.61", "F146": "Si85 1.58", "H147": "O78 0.97"}, "bader_charges_e": {"O78": -1.46, "Si85": 3.39, "F146": -0.87, "H147": 0.62, "sum over the atoms from the gas": -0.24}, "gap_eV": {"r²SCAN+rVV10": 6.29, "HSE06-D3(BJ)": 7.47}, "dipole_e_Å": -0.03}]}, "structures": {"about": "Positions in Å of the reacting groups and the atoms that hold them, with the vacuum along +z. The minima and saddles are r²SCAN+rVV10's. The slab is periodic in its plane, so two bonded atoms may be printed a cell apart.", "the path's start": "Si66 4.18 1.02 12.52; O77 1.45 -1.01 12.99; O78 3.70 0.10 13.80; Si85 2.43 -0.81 14.23; F144 1.71 -0.10 15.43; F145 3.01 -2.16 14.79; F146 4.45 0.92 16.15; H147 4.14 0.69 15.29", "saddle 1": "Si66 4.16 1.00 12.41; O77 1.49 -0.96 13.07; O78 3.73 -0.05 13.66; Si85 2.41 -0.87 14.42; F144 1.50 0.03 15.35; F145 2.62 -2.39 14.76; F146 3.81 -0.57 15.76; H147 4.22 -0.08 14.65", "saddle 2": "Si66 4.15 0.91 12.44; O77 1.57 -1.06 13.18; O78 3.80 -0.22 13.65; Si85 2.34 -0.93 14.65; F144 1.54 0.30 15.27; F145 1.89 -2.35 15.22; F146 3.56 -0.91 15.79; H147 4.60 -0.45 14.17", "the path's end": "Si66 4.21 1.02 12.44; O77 1.35 -1.15 13.42; O78 3.89 0.10 13.74; Si85 1.76 -1.19 14.97; F144 1.78 0.26 15.58; F145 0.78 -1.99 15.90; F146 3.16 -1.88 15.22; H147 4.55 -0.56 14.00"}, "notes_on_the_results": {"doubts": ["The path's start lies 0.43 eV above the adsorbed complex. No path up to it was converged, so a higher saddle may lie there."]}, "run_times": ["r²SCAN+rVV10 relaxation, with the learned potential PET-MAD choosing the steps, 10 runs (145 to 147 atoms): 35 to 125 s each on 16 vCPUs (AMD EPYC, Intel Xeon).", "r²SCAN+rVV10 single point, with a search for lower electronic states, 15 runs (145 to 147 atoms): 45 to 143 s each on 16 vCPUs (AMD EPYC, Intel Xeon).", "search for the lowest product with the learned potential PET-MAD and D3(BJ) (147 atoms): 1,020 s on 16 vCPUs (AMD EPYC).", "search for the step's paths with the learned potential PET-MAD and D3(BJ) (147 atoms): 3,410 s on 16 vCPUs (AMD EPYC).", "starts for a second search with the learned potential PET-MAD and D3(BJ) (147 atoms): 669 s on 8 vCPUs (AMD EPYC).", "searches for saddles and their ends with a learned potential, and not DFT (147 atoms): 23 s on one shared H100.", "single points on a second search's paths with the learned potential PET-MAD and D3(BJ) (147 atoms): 215 s on 4 vCPUs (AMD EPYC).", "r²SCAN+rVV10 relaxation of a molecule in the DFT code, with the learned potential PET-MAD choosing the steps (2 atoms): 11 s on 8 vCPUs (AMD EPYC).", "r²SCAN+rVV10 single point of a molecule in the DFT code, with a search for lower electronic states (2 atoms): 17 s on 8 vCPUs (AMD EPYC).", "r²SCAN+rVV10 search for saddles and their ends in the DFT code, with the learned potential PET-MAD choosing the steps (147 atoms): 714 s on 16 vCPUs (AMD EPYC).", "first guesses at the step's saddles with the learned potential PET-MAD and D3(BJ) (147 atoms): 549 s on 16 vCPUs (AMD EPYC).", "relaxations with a learned potential, and not DFT (147 atoms): 57 s on one shared H100.", "checks of the proposed structures with the learned potential PET-MAD and D3(BJ) (147 atoms): 25 s on 8 vCPUs (AMD EPYC).", "rev-vdW-DF2 single point, with a search for lower electronic states, 2 runs (145 to 147 atoms): 33 to 47 s each on 16 vCPUs (AMD EPYC).", "RPBE single point, with a search for lower electronic states, 2 runs (145 to 147 atoms): 23 s each on 16 vCPUs (AMD EPYC).", "HSE06-D3(BJ) single point, with a search for lower electronic states, 2 runs (145 to 147 atoms): 14 to 16 s each on one H200.", "ωB97M-V single point, with a search for lower electronic states, 2 runs (145 to 147 atoms): 25 s each on one H200.", "rev-vdW-DF2 single point of a molecule in the DFT code, with a search for lower electronic states (2 atoms): 9 s on 8 vCPUs (AMD EPYC).", "RPBE single point of a molecule in the DFT code, with a search for lower electronic states (2 atoms): 6 s on 8 vCPUs (AMD EPYC).", "HSE06-D3(BJ) single point of a molecule in the DFT code, with a search for lower electronic states (2 atoms): 12 s on 8 vCPUs (AMD EPYC).", "ωB97M-V single point of a molecule in the DFT code, with a search for lower electronic states (2 atoms): 30 s on 8 vCPUs (AMD EPYC).", "rev-vdW-DF2 single points on 4 structures in the DFT code, with a search for lower electronic states (147 atoms): 147 s on 16 vCPUs (AMD EPYC).", "RPBE single points on 4 structures in the DFT code, with a search for lower electronic states (147 atoms): 88 s on 16 vCPUs (AMD EPYC).", "HSE06-D3(BJ) single points on 4 structures in the DFT code, with a search for lower electronic states (147 atoms): 59 s on one H200.", "ωB97M-V single points on 4 structures in the DFT code, with a search for lower electronic states (147 atoms): 105 s on one H200.", "r²SCAN+rVV10 force constants by finite differences in the DFT code, 5 runs (145 to 147 atoms): 242 to 566 s each on 16 vCPUs (AMD EPYC, Intel Xeon).", "r²SCAN+rVV10 force constants by finite differences in the DFT code (2 atoms): 25 s on 8 vCPUs (AMD EPYC).", "single points of a molecule or a capped cluster in HSE06-D3(BJ), ωB97M-V, r²SCAN+rVV10, in a triple-zeta basis, in the DFT code, 8 runs (2 to 12 atoms): 3 to 14 s each on 8 vCPUs (AMD EPYC, AMD EPYC 9755, Intel Xeon).", "CCSD(T) of a molecule or a capped cluster in a triple-zeta basis, with MP2 in a quadruple-zeta one, in the DFT code, 7 runs (10 to 12 atoms): 17 to 36 s each on 16 vCPUs (AMD EPYC, AMD EPYC 9755, Intel Xeon).", "CCSD(T) of a molecule or a capped cluster in a triple-zeta basis, with MP2 in a quadruple-zeta one, in the DFT code (2 atoms): 4 s on 8 vCPUs (AMD EPYC)."]}